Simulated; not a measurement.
{"formula": "In3AlN4", "space_group": "Cm", "property": "surface energy and band edges", "of": {"face": "(0 0 1)", "terminations": ["half a plane of In, with In at 0.50 Å and N at 1.01 Å beneath it as cut", "half a plane of In, with N at 1.32 Å beneath it as cut"]}, "method": {"name": "r²SCAN on a slab, with HSE06 for the band edges that are marked so", "program": "dft", "known_error": "In our tests on ten faces, ionisation energies were on average 0.4 eV off in HSE06 and 0.8 in r²SCAN, and up to 1.1 and 1.7 too low (MgO), and seven faces' affinities 0.3 and 0.4 eV off on average, and up to 0.9 and 1.2; the surface energy is untested."}, "notes": ["The band edges given are the crystal's own.", "The surface stress is rough: in our test on one face of a metal, it went from 0.8 to 1.9 N/m with the mesh and the thickness.", "The cut leaves half of one plane on each side, and a face that ends in a whole plane can have very different values.", "The cut breaks 13.9 In–N (2.12 to 2.22 Å) bonds per nm², for the two new faces together.", "The slab's two sides differ, so its energy and stress are their means, and any pair of numbers is in the order of the terminations.", "The slab is bare and stoichiometric. A learned potential (PET-OMat) chose its cut and starting positions, from which r²SCAN relaxed it, with its middle held. A reconstruction may have been missed."], "caution": "Some of these results are doubtful; see the notes after them.", "structure": {"cell": {"a": 12.596, "b": 3.421, "c": 5.952, "beta": 117.86}, "sites": [["In", "2a", 0, 0, 0], ["In", "2a", 0.2424, 0, 0.9055], ["In", "2a", 0.4867, 0, 0.4897], ["Al", "2a", 0.7442, 0, 0.4169], ["N", "2a", 0.1964, 0, 0.2227], ["N", "2a", 0.4326, 0, 0.0973], ["N", "2a", 0.6818, 0, 0.6555], ["N", "2a", 0.9157, 0, 0.5901]], "relaxed_in": "r²SCAN", "starting_structure": "an ordered model of a disordered alloy, made by putting other elements into a structure from the Materials Project or the Crystallography Open Database and relaxing it with the learned potential PET-OMat", "slab": {"atoms": 64, "thickness_A": 21.0, "surface_cell": {"a": 6.53, "b": 6.84, "gamma": 105.2}}}, "values": {"mean_surface_energy_J_per_m2": 2.1, "ionisation_energy_eV": [4.95, 4.55], "electron_affinity_eV": [4.21, 3.81], "ionisation_energy_hse06_eV": [5.15, 4.84], "electron_affinity_hse06_eV": [3.74, 3.43], "work_function_eV": [4.64, 4.24], "mean_tensile_surface_stress_averaged_over_directions_N_per_m": 1.7, "outer_atoms_move_out_from_slab_middle_A": [{"In": 0.01}, {"In": -0.6}]}, "ground_state": {"method": "r²SCAN", "program": "dft", "energy_above_hull_meV_per_atom": 69, "magnetic_order": "none"}, "notes_on_the_results": {"notes": ["Relaxing moves In atoms by up to 1.6 Å, so the values are of a face that has rearranged, and may no longer end as it was cut.", "The slab has no gap, because its faces have states of their own or charge passes between them. Moments or a larger reconstruction could open a gap and lower the energy.", "HSE06 was run on a mesh that is coarse for a slab with no gap, so its band edges are less sure.", "The surface stress isn't converged with thickness: a thinner slab gives -0.1 N/m.", "Another cut of this face gives 2.14 J/m², as the mean of its two sides.", "The remaining notes are on the crystal's structure and ground state.", "At its size, the gap in r²SCAN is typically 20 to 40% too narrow, by our tests, and can be under half the real one."]}, "run_times": {"this_property": ["The learned potential PET-OMat, first guess at the structure, which DFT may not use (8 atoms): 9 s on 4 vCPUs (AMD EPYC).", "The learned potential PET-OMat, screening and relaxations of candidate slabs, 5 runs (at most 128 atoms): from 29 s (1 face) to 4.2 min (14 faces) on 16 vCPUs, summing to 7.6 min.", "r²SCAN relaxation in a fixed cell, 11 runs (cell with vacuum): from 21 s (24 atoms, 28 k-points, 4 steps) to 5.2 min (64 atoms, 36 k-points, 12 steps) on 16 vCPUs (AMD EPYC), summing to 13 min.", "r²SCAN single point, 25 runs: from 12 s (16 atoms, 175 k-points) to 3.2 min (64 atoms, 72 k-points, cell with vacuum) on 16 vCPUs (AMD EPYC), summing to 27 min.", "r²SCAN single point, 4 runs (8 atoms): from 18 s to 20 s (both of those: 315 k-points) on 4 vCPUs (AMD EPYC), summing to 76 s.", "r²SCAN single point with band energies (72 atoms, 15 k-points, bands at 22 k-points, cell with vacuum): 81 s on 16 vCPUs (AMD EPYC).", "r²SCAN single point with band energies, 2 runs (8 atoms, bands at 1 k-point): 9 s (135 k-points) and 12 s (225 k-points) on 4 vCPUs (AMD EPYC).", "HSE06 single point (8 atoms, 135 k-points): 15 s on 16 vCPUs (Intel Xeon).", "HSE06 single point, 4 runs (cell with vacuum): from 6.7 min (48 atoms, 6 k-points) to 36 min (48 atoms, 12 k-points) on 16 vCPUs (AMD EPYC), summing to 64 min.", "Together these used 30 vCPU-hours.", "These runs were for 5 cuts of its faces together."]}}